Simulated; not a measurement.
{"material": "amorphous Al₀.₆Zr₀.₄O₁.₄₆N₀.₁₆ on InAs", "family": "amorphous insulators on silicon, germanium and other cubic channels", "design": {"channel": "InAs", "host": "Al", "guest": "Zr", "share": 0.4, "nitrogen": 0.1}, "what": "one periodic stack of amorphous Al₀.₆Zr₀.₄O₁.₄₆N₀.₁₆ and InAs(001), with two interfaces", "formula": "Al39In48Zr26As40N11O106", "method": "A stack is periodic, with two abrupt interfaces on InAs(001), and has no native oxide, interlayer, hydrogen or fixed charge. Both of the channel's faces end in In. The insulator has just enough extra anions to take the electrons of the faces' cut bonds. The insulator was melted and quenched between the faces by the learned potential PET-MAD, with every mass set to 25 u, under restraints that keep the channel whole, its back bonds free of anions, the anions apart and the film unpolarised. Then r²SCAN relaxed it for up to about eight steps at one k-point, with the channel's inner planes held, and lined up the two sides by the potentials at their atoms. The insulator's edges are medians over 6 cells of the glass alone, which PET-MAD quenched and r²SCAN relaxed. They are from PBE0 with 1/ε∞ of exact exchange, in one snapshot of PET-MAD's zero-point and 300 K vibrations. The channel's edges are HSE06's at r²SCAN's lattice, with the valence edge raised as spin–orbit coupling raises r²SCAN's. The code is our DFT code, but for the channel's lattice and spin–orbit shift and the glass's ε∞, which are VASP's.", "check_against_measurements": {"summary": "This method failed its check, against internal photoemission from one group on 12 channels and photoemission from seven groups on silicon. Between channels, a change in the insulator's conduction edge over the channel's valence edge was 0.68 eV off (root mean square), where 0.5 was allowed and predicting no change gives 0.70. A change of insulator was 0.69 eV off for electrons, against 0.64, and 0.87 for holes, against 0.92. Without silica, both were about twice as far off as predicting no change. Against internal photoemission, the conduction edges of insulators other than silica lay 0.5 eV too low on silicon, on average, and 0.5 eV too high on germanium. Barriers for holes were 0.7 eV too high on average, and Al₂O₃'s and HfO₂'s on silicon 0.9 to 2.3 eV too high. Nine of the alloy channels weren't compared, SiGe among them. The channel's gap, which the barrier for electrons subtracts, is unchecked, as are the density, the permittivity and the bonds.", "properties": {}}, "caveats": ["The potential feels no long-range field, and it sets where the ions near the interface end up, and so the interface's dipole. Melting eight pairs again in r²SCAN moved their mean barriers by up to 0.7 eV, and the standard errors leave that out.", "A stack has a gap if r²SCAN gives it over 0.3 eV at its one k-point. The others are averaged in, and the mean is unsound if they are the majority.", "By our own rule, a cell is partly crystallised if its cations' strongest Bragg peak is over half a perfect crystal's. Glassy ones have 0.15 to 0.4 of it, and some lie between.", "The hybrid's gaps of these glasses can miss those of real films by about 2 eV either way. Silica's is 9.9 eV against a measured 8.9 (Afanas'ev and Stesmans, 2000)."], "against_photoemission": "This very pair wasn't compared. In the check's Al₂O₃ on InAs, the insulator's conduction edge over the channel's valence edge is 0.26 eV above one group's measured value, and the barrier for holes is 0.80 eV above what follows from that group's gap of the insulator. Nitrogen moves the valence edge, and this design may miss by another amount.", "this_stack": {"electron_barrier_ev": 3.18, "hole_barrier_ev": 2.338, "r2scan_gap_at_one_k_point_ev": 1.016}, "mean_of_all_stacks": {"electron_barrier_ev": 3.157, "hole_barrier_ev": 2.363, "percent_with_a_gap": 100.0}, "partly_crystallised": false, "strongest_bragg_peak_of_the_cations": 0.154, "mean_atom_of_the_channel_faces": {"bonds_to_insulator_anions": 2.312, "bonds_to_insulator_cations": 0.312, "bonds_along_the_face": 0.0, "share_with_under_four_bonds": 0.0}, "largest_force_left_ev_angstrom": 0.298, "quench_ps": 13.8, "structure_from_learned_potential": {"lattice_angstrom": [[12.219, 0.0, 0.0], [0.0, 12.219, 0.0], [0.0, 0.0, 32.58]], "sites_fractional": [["In", 0.0632, 0.0302, 0.4678], ["In", 0.2445, 0.2703, 0.4685], ["In", 0.9783, 0.5566, 0.4791], ["In", 0.2781, 0.7182, 0.4768], ["In", 0.5211, 0.0415, 0.4698], ["In", 0.762, 0.2304, 0.4578], ["In", 0.5346, 0.5021, 0.4762], ["In", 0.768, 0.7363, 0.476], ["As", 0.1122, 0.4052, 0.4297], ["As", 0.3708, 0.1359, 0.4225], ["As", 0.1509, 0.8667, 0.4247], ["As", 0.4017, 0.619, 0.424], ["As", 0.6381, 0.3764, 0.4226], ["As", 0.9011, 0.1111, 0.4192], ["As", 0.6375, 0.8843, 0.4308], ["As", 0.8691, 0.6334, 0.4161], ["In", 0.0092, 0.2632, 0.3768], ["In", 0.2559, 0.0023, 0.3749], ["In", 0.0101, 0.7604, 0.3754], ["In", 0.254, 0.5048, 0.378], ["In", 0.5002, 0.2547, 0.376], ["In", 0.7528, 0.9969, 0.3759], ["In", 0.511, 0.7615, 0.3782], ["In", 0.751, 0.5, 0.3725], ["As", 0.125, 0.125, 0.3282], ["As", 0.375, 0.375, 0.3282], ["As", 0.125, 0.625, 0.3282], ["As", 0.375, 0.875, 0.3282], ["As", 0.625, 0.125, 0.3282], ["As", 0.875, 0.375, 0.3282], ["As", 0.625, 0.625, 0.3282], ["As", 0.875, 0.875, 0.3282], ["In", 0.0, 0.0, 0.2813], ["In", 0.25, 0.25, 0.2813], ["In", 0.0, 0.5, 0.2813], ["In", 0.25, 0.75, 0.2813], ["In", 0.5, 0.0, 0.2813], ["In", 0.75, 0.25, 0.2813], ["In", 0.5, 0.5, 0.2813], ["In", 0.75, 0.75, 0.2813], ["As", 0.125, 0.375, 0.2344], ["As", 0.375, 0.125, 0.2344], ["As", 0.125, 0.875, 0.2344], ["As", 0.375, 0.625, 0.2344], ["As", 0.625, 0.375, 0.2344], ["As", 0.875, 0.125, 0.2344], ["As", 0.625, 0.875, 0.2344], ["As", 0.875, 0.625, 0.2344], ["In", 0.0, 0.25, 0.1875], ["In", 0.25, 0.0, 0.1875], ["In", 0.0, 0.75, 0.1875], ["In", 0.25, 0.5, 0.1875], ["In", 0.5, 0.25, 0.1875], ["In", 0.75, 0.0, 0.1875], ["In", 0.5, 0.75, 0.1875], ["In", 0.75, 0.5, 0.1875], ["As", 0.125, 0.125, 0.1406], ["As", 0.375, 0.375, 0.1406], ["As", 0.125, 0.625, 0.1406], ["As", 0.375, 0.875, 0.1406], ["As", 0.625, 0.125, 0.1406], ["As", 0.875, 0.375, 0.1406], ["As", 0.625, 0.625, 0.1406], ["As", 0.875, 0.875, 0.1406], ["In", 0.9903, 0.0075, 0.0926], ["In", 0.2457, 0.2567, 0.0954], ["In", 0.9925, 0.5065, 0.0959], ["In", 0.2414, 0.7634, 0.0921], ["In", 0.5027, 0.9962, 0.0948], ["In", 0.7407, 0.2589, 0.093], ["In", 0.4956, 0.4993, 0.0921], ["In", 0.7523, 0.7503, 0.0946], ["As", 0.1017, 0.3681, 0.0511], ["As", 0.3849, 0.135, 0.052], ["As", 0.1054, 0.8807, 0.0422], ["As", 0.3711, 0.6325, 0.0458], ["As", 0.6123, 0.3713, 0.0408], ["As", 0.8596, 0.1332, 0.0439], ["As", 0.6234, 0.8662, 0.048], ["As", 0.8834, 0.638, 0.0467], ["In", 0.9465, 0.2887, 0.9966], ["In", 0.2204, 0.0485, 0.0138], ["In", 0.0054, 0.7319, 0.985], ["In", 0.208, 0.5217, 0.0143], ["In", 0.5184, 0.2039, 0.9922], ["In", 0.7355, 0.9957, 0.9995], ["In", 0.5076, 0.7399, 0.9964], ["In", 0.7339, 0.5277, 0.0068], ["O", 0.7614, 0.6275, 0.5765], ["O", 0.6014, 0.2534, 0.6433], ["O", 0.3796, 0.1622, 0.7962], ["Al", 0.1938, 0.5566, 0.9243], ["O", 0.6439, 0.6392, 0.502], ["O", 0.44, 0.0132, 0.8981], ["Zr", 0.364, 0.4153, 0.5364], ["O", 0.2952, 0.5578, 0.5174], ["Zr", 0.7406, 0.1676, 0.6625], ["Al", 0.5889, 0.9232, 0.7909], ["O", 0.5828, 0.818, 0.7531], ["O", 0.3607, 0.7593, 0.5337], ["Zr", 0.2609, 0.4937, 0.7749], ["N", 0.4325, 0.0058, 0.5217], ["O", 0.9927, 0.9473, 0.651], ["O", 0.9781, 0.8259, 0.5778], ["Zr", 0.4778, 0.6722, 0.7523], ["O", 0.1124, 0.6084, 0.9712], ["Zr", 0.6072, 0.6368, 0.5634], ["O", 0.3929, 0.3695, 0.4795], ["O", 0.7921, 0.1775, 0.8103], ["Al", 0.2711, 0.2545, 0.7847], ["Al", 0.6765, 0.1023, 0.8346], ["N", 0.9228, 0.7069, 0.5125], ["O", 0.6171, 0.7267, 0.6245], ["O", 0.7257, 0.3296, 0.5702], ["Zr", 0.1216, 0.2219, 0.5631], ["Zr", 0.9384, 0.8969, 0.8001], ["O", 0.8375, 0.047, 0.6965], ["O", 0.0113, 0.2233, 0.8616], ["O", 0.771, 0.0677, 0.8801], ["Zr", 0.5763, 0.3695, 0.5916], ["Al", 0.4892, 0.9942, 0.6787], ["O", 0.0295, 0.1851, 0.6907], ["O", 0.0399, 0.0706, 0.578], ["O", 0.7317, 0.6552, 0.8887], ["Al", 0.3223, 0.3824, 0.8724], ["O", 0.4373, 0.1001, 0.647], ["Al", 0.9409, 0.8823, 0.9175], ["N", 0.8128, 0.1261, 0.6093], ["Al", 0.7917, 0.4896, 0.8194], ["N", 0.8603, 0.6231, 0.811], ["Al", 0.6033, 0.6439, 0.8486], ["O", 0.1918, 0.881, 0.5996], ["Zr", 0.995, 0.6255, 0.7729], ["Al", 0.8087, 0.7178, 0.8495], ["O", 0.8752, 0.4183, 0.8582], ["O", 0.1586, 0.6244, 0.7478], ["Al", 0.6177, 0.5443, 0.6724], ["O", 0.4559, 0.2665, 0.5686], ["Zr", 0.7384, 0.72, 0.7555], ["O", 0.9716, 0.305, 0.5812], ["O", 0.401, 0.9268, 0.5941], ["O", 0.2604, 0.6933, 0.9213], ["O", 0.6114, 0.428, 0.7053], ["Zr", 0.9206, 0.6317, 0.5748], ["O", 0.0338, 0.9832, 0.7386], ["O", 0.1198, 0.1642, 0.5002], ["O", 0.0752, 0.4886, 0.798], ["O", 0.0768, 0.839, 0.9332], ["O", 0.6505, 0.9551, 0.8378], ["O", 0.1622, 0.1689, 0.7702], ["Al", 0.5389, 0.4121, 0.819], ["O", 0.1926, 0.4894, 0.6658], ["Al", 0.1215, 0.0351, 0.7763], ["Zr", 0.3149, 0.1381, 0.9259], ["O", 0.746, 0.2491, 0.7231], ["O", 0.0966, 0.4925, 0.8896], ["O", 0.5998, 0.3127, 0.785], ["O", 0.5871, 0.5121, 0.6211], ["O", 0.511, 0.67, 0.8887], ["O", 0.5197, 0.6443, 0.6882], ["N", 0.0132, 0.0413, 0.8179], ["O", 0.87, 0.7632, 0.9448], ["Zr", 0.0479, 0.3958, 0.8475], ["O", 0.8437, 0.2121, 0.9427], ["Al", 0.7361, 0.2723, 0.7754], ["Zr", 0.9954, 0.3612, 0.64], ["Zr", 0.7976, 0.4065, 0.7077], ["N", 0.454, 0.2308, 0.9354], ["O", 0.6585, 0.8661, 0.9193], ["O", 0.8828, 0.7164, 0.6358], ["O", 0.241, 0.9615, 0.7889], ["O", 0.3471, 0.5787, 0.7293], ["Al", 0.5485, 0.2757, 0.895], ["Al", 0.2023, 0.7417, 0.7811], ["Zr", 0.3511, 0.9996, 0.8454], ["O", 0.3102, 0.8427, 0.8667], ["O", 0.2474, 0.1021, 0.5727], ["O", 0.8824, 0.6419, 0.7276], ["Al", 0.3556, 0.9207, 0.7596], ["O", 0.1537, 0.3091, 0.6203], ["O", 0.1474, 0.7059, 0.5193], ["Zr", 0.2558, 0.6442, 0.5676], ["O", 0.3884, 0.3428, 0.6483], ["O", 0.7427, 0.8064, 0.6942], ["Al", 0.4661, 0.2341, 0.6643], ["Al", 0.8653, 0.0882, 0.9196], ["O", 0.0305, 0.3255, 0.9447], ["O", 0.2606, 0.6475, 0.816], ["N", 0.0542, 0.7788, 0.7911], ["O", 0.6312, 0.0182, 0.6883], ["O", 0.838, 0.4277, 0.9719], ["Al", 0.7264, 0.7333, 0.934], ["O", 0.5841, 0.1845, 0.8577], ["O", 0.7878, 0.9904, 0.5442], ["O", 0.2496, 0.359, 0.8253], ["Zr", 0.7282, 0.1502, 0.5511], ["Al", 0.5246, 0.3652, 0.7405], ["Al", 0.0385, 0.799, 0.5274], ["Zr", 0.8217, 0.3586, 0.9169], ["Zr", 0.0647, 0.7946, 0.6346], ["O", 0.4804, 0.6467, 0.8137], ["O", 0.4426, 0.438, 0.778], ["Zr", 0.8994, 0.9905, 0.5964], ["O", 0.6578, 0.6644, 0.9748], ["O", 0.6034, 0.0717, 0.7793], ["O", 0.5889, 0.0436, 0.9699], ["O", 0.6481, 0.5023, 0.8339], ["Al", 0.1572, 0.9881, 0.5657], ["O", 0.0502, 0.6706, 0.6794], ["O", 0.6007, 0.0583, 0.5777], ["O", 0.4228, 0.0172, 0.7281], ["O", 0.7554, 0.8932, 0.6123], ["Al", 0.7382, 0.9257, 0.8779], ["O", 0.1006, 0.9288, 0.5201], ["Al", 0.9387, 0.1759, 0.8162], ["Zr", 0.2425, 0.858, 0.9231], ["O", 0.2125, 0.1951, 0.9736], ["O", 0.9706, 0.4154, 0.7058], ["Al", 0.983, 0.044, 0.6935], ["O", 0.4799, 0.2367, 0.7205], ["O", 0.647, 0.1443, 0.4951], ["Al", 0.7478, 0.774, 0.6411], ["N", 0.2216, 0.0635, 0.8765], ["O", 0.4376, 0.8619, 0.6671], ["Al", 0.4897, 0.7348, 0.6484], ["Al", 0.4431, 0.8715, 0.5455], ["Zr", 0.0725, 0.2938, 0.7353], ["O", 0.2459, 0.2879, 0.902], ["O", 0.4473, 0.9224, 0.8019], ["O", 0.4409, 0.8422, 0.9535], ["O", 0.6326, 0.6054, 0.7532], ["O", 0.991, 0.028, 0.9054], ["Al", 0.5298, 0.9445, 0.9341], ["O", 0.794, 0.4077, 0.7742], ["O", 0.277, 0.9906, 0.9581], ["O", 0.9142, 0.4852, 0.5363], ["Al", 0.7442, 0.9443, 0.7118], ["N", 0.2266, 0.3565, 0.7444], ["O", 0.3699, 0.7084, 0.6173], ["O", 0.2949, 0.4906, 0.5915], ["Al", 0.2654, 0.4013, 0.633], ["O", 0.2255, 0.3198, 0.5348], ["O", 0.9794, 0.284, 0.7851], ["N", 0.5271, 0.486, 0.5445], ["O", 0.8441, 0.2457, 0.5148], ["O", 0.7656, 0.5498, 0.6756], ["Al", 0.6697, 0.9295, 0.5706], ["O", 0.3222, 0.7844, 0.7517], ["O", 0.9491, 0.5129, 0.6286], ["O", 0.7961, 0.898, 0.7637], ["Al", 0.8633, 0.3539, 0.5494], ["Al", 0.4808, 0.1289, 0.7589], ["O", 0.1024, 0.6595, 0.5961], ["O", 0.8452, 0.972, 0.951], ["Al", 0.9132, 0.6102, 0.6723], ["Zr", 0.2164, 0.6321, 0.6893], ["O", 0.8353, 0.3143, 0.6568], ["O", 0.5828, 0.8242, 0.5521], ["N", 0.8687, 0.8527, 0.8637], ["Al", 0.317, 0.8488, 0.6284], ["O", 0.668, 0.3484, 0.9109], ["O", 0.3084, 0.5196, 0.8863], ["Zr", 0.3622, 0.6709, 0.8666], ["O", 0.2375, 0.445, 0.9587], ["O", 0.219, 0.7907, 0.6657], ["Al", 0.1717, 0.3198, 0.9477], ["Al", 0.0758, 0.0882, 0.8685], ["O", 0.6854, 0.7437, 0.8199], ["Zr", 0.4228, 0.0928, 0.5743], ["O", 0.4661, 0.37, 0.8631]]}, "structure_after_r2scan": {"lattice_angstrom": [[12.219, 0.0, 0.0], [0.0, 12.219, 0.0], [0.0, 0.0, 32.58]], "sites_fractional": [["In", 0.0629, 0.0099, 0.4711], ["In", 0.2407, 0.2591, 0.4658], ["In", 0.0018, 0.561, 0.4813], ["In", 0.2691, 0.7247, 0.4697], ["In", 0.5221, 0.0318, 0.4677], ["In", 0.7628, 0.2217, 0.4574], ["In", 0.5293, 0.4964, 0.4745], ["In", 0.7706, 0.7228, 0.4793], ["As", 0.1118, 0.3989, 0.4286], ["As", 0.374, 0.1317, 0.4214], ["As", 0.15, 0.8656, 0.4215], ["As", 0.4001, 0.6152, 0.4224], ["As", 0.6412, 0.3724, 0.4228], ["As", 0.9031, 0.1014, 0.4199], ["As", 0.6412, 0.874, 0.431], ["As", 0.8779, 0.6272, 0.4191], ["In", 0.0059, 0.2586, 0.3778], ["In", 0.2573, 0.004, 0.3741], ["In", 0.0058, 0.7566, 0.3754], ["In", 0.2522, 0.5006, 0.3783], ["In", 0.5014, 0.255, 0.3763], ["In", 0.751, 0.9946, 0.3767], ["In", 0.5108, 0.7594, 0.3784], ["In", 0.7533, 0.5011, 0.3739], ["As", 0.125, 0.125, 0.3282], ["As", 0.375, 0.375, 0.3282], ["As", 0.125, 0.625, 0.3282], ["As", 0.375, 0.875, 0.3282], ["As", 0.625, 0.125, 0.3282], ["As", 0.875, 0.375, 0.3282], ["As", 0.625, 0.625, 0.3282], ["As", 0.875, 0.875, 0.3282], ["In", 0.0, 0.0, 0.2813], ["In", 0.25, 0.25, 0.2813], ["In", 0.0, 0.5, 0.2813], ["In", 0.25, 0.75, 0.2813], ["In", 0.5, 0.0, 0.2813], ["In", 0.75, 0.25, 0.2813], ["In", 0.5, 0.5, 0.2813], ["In", 0.75, 0.75, 0.2813], ["As", 0.125, 0.375, 0.2344], ["As", 0.375, 0.125, 0.2344], ["As", 0.125, 0.875, 0.2344], ["As", 0.375, 0.625, 0.2344], ["As", 0.625, 0.375, 0.2344], ["As", 0.875, 0.125, 0.2344], ["As", 0.625, 0.875, 0.2344], ["As", 0.875, 0.625, 0.2344], ["In", 0.0, 0.25, 0.1875], ["In", 0.25, 0.0, 0.1875], ["In", 0.0, 0.75, 0.1875], ["In", 0.25, 0.5, 0.1875], ["In", 0.5, 0.25, 0.1875], ["In", 0.75, 0.0, 0.1875], ["In", 0.5, 0.75, 0.1875], ["In", 0.75, 0.5, 0.1875], ["As", 0.125, 0.125, 0.1406], ["As", 0.375, 0.375, 0.1406], ["As", 0.125, 0.625, 0.1406], ["As", 0.375, 0.875, 0.1406], ["As", 0.625, 0.125, 0.1406], ["As", 0.875, 0.375, 0.1406], ["As", 0.625, 0.625, 0.1406], ["As", 0.875, 0.875, 0.1406], ["In", 0.9901, 0.006, 0.092], ["In", 0.245, 0.2567, 0.0947], ["In", 0.9927, 0.5049, 0.0952], ["In", 0.2413, 0.762, 0.0918], ["In", 0.5007, 0.9972, 0.0942], ["In", 0.7419, 0.257, 0.0919], ["In", 0.4962, 0.4974, 0.092], ["In", 0.7508, 0.7512, 0.0941], ["As", 0.0946, 0.3604, 0.0493], ["As", 0.3784, 0.1314, 0.0501], ["As", 0.1008, 0.8736, 0.0413], ["As", 0.3664, 0.6259, 0.0454], ["As", 0.6057, 0.3638, 0.0399], ["As", 0.8582, 0.1296, 0.0414], ["As", 0.6155, 0.8609, 0.0468], ["As", 0.8795, 0.6346, 0.046], ["In", 0.942, 0.284, 0.9916], ["In", 0.2122, 0.0429, 0.0127], ["In", 0.9996, 0.7234, 0.9838], ["In", 0.2045, 0.5131, 0.0137], ["In", 0.5076, 0.1945, 0.989], ["In", 0.7278, 0.9902, 0.9986], ["In", 0.5005, 0.7305, 0.995], ["In", 0.7282, 0.5211, 0.008], ["O", 0.7509, 0.5898, 0.5725], ["O", 0.5977, 0.2401, 0.6406], ["O", 0.3682, 0.1486, 0.7925], ["Al", 0.1882, 0.5494, 0.9244], ["O", 0.6356, 0.6326, 0.5005], ["O", 0.4277, 0.9995, 0.8967], ["Zr", 0.3651, 0.3963, 0.5337], ["O", 0.3061, 0.5457, 0.5141], ["Zr", 0.7369, 0.1579, 0.6616], ["Al", 0.5737, 0.9066, 0.791], ["O", 0.5802, 0.8065, 0.7514], ["O", 0.3431, 0.7584, 0.5279], ["Zr", 0.2794, 0.4746, 0.7732], ["N", 0.4285, 0.9967, 0.5184], ["O", 0.9913, 0.945, 0.6501], ["O", 0.9806, 0.8385, 0.5795], ["Zr", 0.4798, 0.6621, 0.7496], ["O", 0.109, 0.6013, 0.9709], ["Zr", 0.5992, 0.6219, 0.5624], ["O", 0.3913, 0.3591, 0.4761], ["O", 0.7777, 0.1539, 0.8114], ["Al", 0.2608, 0.2441, 0.7854], ["Al", 0.6598, 0.0875, 0.8333], ["N", 0.9172, 0.6951, 0.5186], ["O", 0.6221, 0.7121, 0.6225], ["O", 0.7221, 0.3179, 0.568], ["Zr", 0.1194, 0.2107, 0.5609], ["Zr", 0.934, 0.8726, 0.8019], ["O", 0.8355, 0.04, 0.696], ["O", 0.0015, 0.2102, 0.8547], ["O", 0.7551, 0.0536, 0.8806], ["Zr", 0.5733, 0.3577, 0.5901], ["Al", 0.4863, 0.9796, 0.6778], ["O", 0.0258, 0.1921, 0.6881], ["O", 0.0347, 0.0612, 0.5725], ["O", 0.7223, 0.6417, 0.8883], ["Al", 0.3187, 0.3731, 0.872], ["O", 0.4352, 0.0852, 0.6457], ["Al", 0.9329, 0.8717, 0.9171], ["N", 0.8064, 0.119, 0.6079], ["Al", 0.7847, 0.4781, 0.8188], ["N", 0.8511, 0.6132, 0.8096], ["Al", 0.5935, 0.6292, 0.8466], ["O", 0.1896, 0.8823, 0.6035], ["Zr", 0.9835, 0.5931, 0.772], ["Al", 0.7987, 0.7039, 0.8495], ["O", 0.8616, 0.4072, 0.8594], ["O", 0.1488, 0.5915, 0.7488], ["Al", 0.6144, 0.5329, 0.67], ["O", 0.4549, 0.2548, 0.5647], ["Zr", 0.7385, 0.7082, 0.7549], ["O", 0.9692, 0.29, 0.5819], ["O", 0.3951, 0.9169, 0.5899], ["O", 0.2572, 0.6822, 0.921], ["O", 0.6099, 0.4162, 0.7024], ["Zr", 0.9073, 0.5994, 0.5734], ["O", 0.0436, 0.9847, 0.7334], ["O", 0.1191, 0.1511, 0.4977], ["O", 0.0355, 0.4395, 0.7972], ["O", 0.0706, 0.8295, 0.9318], ["O", 0.6369, 0.9395, 0.8374], ["O", 0.1378, 0.1718, 0.7776], ["Al", 0.5408, 0.3899, 0.8175], ["O", 0.1964, 0.4794, 0.6631], ["Al", 0.1125, 0.031, 0.7758], ["Zr", 0.2994, 0.1271, 0.9239], ["O", 0.7344, 0.2426, 0.7209], ["O", 0.0885, 0.5016, 0.8878], ["O", 0.6142, 0.2982, 0.7845], ["O", 0.5772, 0.5007, 0.6194], ["O", 0.5008, 0.6602, 0.8858], ["O", 0.5171, 0.6336, 0.685], ["N", 0.0045, 0.0196, 0.8167], ["O", 0.8629, 0.7521, 0.9434], ["Zr", 0.0342, 0.3853, 0.855], ["O", 0.8367, 0.2036, 0.9399], ["Al", 0.7597, 0.2577, 0.7738], ["Zr", 0.9967, 0.3415, 0.6408], ["Zr", 0.7915, 0.3982, 0.7059], ["N", 0.4362, 0.2209, 0.9332], ["O", 0.6482, 0.8527, 0.9187], ["O", 0.8775, 0.7001, 0.632], ["O", 0.2328, 0.9608, 0.7874], ["O", 0.3485, 0.5698, 0.7277], ["Al", 0.5344, 0.2613, 0.8939], ["Al", 0.1896, 0.7138, 0.7801], ["Zr", 0.3407, 0.9874, 0.8437], ["O", 0.2953, 0.8301, 0.8657], ["O", 0.2432, 0.0921, 0.5707], ["O", 0.8794, 0.6259, 0.7256], ["Al", 0.3386, 0.9049, 0.7579], ["O", 0.1543, 0.2979, 0.6175], ["O", 0.1342, 0.6719, 0.505], ["Zr", 0.2618, 0.6285, 0.5615], ["O", 0.3872, 0.3269, 0.6444], ["O", 0.7444, 0.7967, 0.6934], ["Al", 0.464, 0.2194, 0.6625], ["Al", 0.8537, 0.0766, 0.9182], ["O", 0.0203, 0.3243, 0.9365], ["O", 0.2539, 0.6226, 0.8141], ["N", 0.0443, 0.7517, 0.7894], ["O", 0.6283, 0.004, 0.6877], ["O", 0.8283, 0.42, 0.971], ["Al", 0.7193, 0.7218, 0.9336], ["O", 0.5681, 0.1703, 0.8565], ["O", 0.7829, 0.9796, 0.5429], ["O", 0.2566, 0.3528, 0.8235], ["Zr", 0.7225, 0.1377, 0.55], ["Al", 0.5394, 0.3416, 0.7395], ["Al", 0.0462, 0.77, 0.5354], ["Zr", 0.802, 0.3506, 0.9171], ["Zr", 0.0625, 0.7916, 0.6327], ["O", 0.4718, 0.6307, 0.8103], ["O", 0.4496, 0.4151, 0.7746], ["Zr", 0.8962, 0.9828, 0.5952], ["O", 0.6504, 0.654, 0.9741], ["O", 0.5874, 0.0528, 0.779], ["O", 0.5808, 0.0352, 0.9671], ["O", 0.6418, 0.4895, 0.8324], ["Al", 0.1531, 0.9766, 0.5654], ["O", 0.0472, 0.6617, 0.6755], ["O", 0.5951, 0.0452, 0.5753], ["O", 0.4135, 0.9979, 0.7262], ["O", 0.7525, 0.8831, 0.611], ["Al", 0.7268, 0.9125, 0.8773], ["O", 0.1135, 0.8994, 0.5211], ["Al", 0.9241, 0.15, 0.8131], ["Zr", 0.2386, 0.8447, 0.9235], ["O", 0.1924, 0.1852, 0.9702], ["O", 0.9677, 0.4134, 0.7059], ["Al", 0.9817, 0.0453, 0.6917], ["O", 0.4814, 0.2195, 0.7185], ["O", 0.6449, 0.1365, 0.4926], ["Al", 0.7484, 0.7651, 0.6406], ["N", 0.2135, 0.0585, 0.8725], ["O", 0.4376, 0.8478, 0.6627], ["Al", 0.4919, 0.7217, 0.6443], ["Al", 0.4375, 0.8611, 0.542], ["Zr", 0.056, 0.2939, 0.7388], ["O", 0.2305, 0.2819, 0.8988], ["O", 0.4314, 0.898, 0.8], ["O", 0.4297, 0.8326, 0.9523], ["O", 0.6312, 0.595, 0.7496], ["O", 0.9803, 0.0187, 0.903], ["Al", 0.5201, 0.9343, 0.9331], ["O", 0.7949, 0.4038, 0.7722], ["O", 0.2663, 0.9829, 0.9569], ["O", 0.9194, 0.4644, 0.5346], ["Al", 0.7439, 0.9345, 0.7117], ["N", 0.2193, 0.3452, 0.744], ["O", 0.3844, 0.6995, 0.6071], ["O", 0.2916, 0.4782, 0.5881], ["Al", 0.2652, 0.3891, 0.6304], ["O", 0.2214, 0.309, 0.5309], ["O", 0.9236, 0.2356, 0.7705], ["N", 0.5256, 0.4719, 0.542], ["O", 0.8442, 0.2285, 0.5145], ["O", 0.7625, 0.5376, 0.6718], ["Al", 0.6654, 0.9172, 0.5696], ["O", 0.2966, 0.7712, 0.7486], ["O", 0.9542, 0.4977, 0.6281], ["O", 0.7985, 0.8828, 0.7628], ["Al", 0.8624, 0.3365, 0.5491], ["Al", 0.4698, 0.1116, 0.7566], ["O", 0.0966, 0.6733, 0.5813], ["O", 0.838, 0.9615, 0.9505], ["Al", 0.9116, 0.5969, 0.6698], ["Zr", 0.2088, 0.6174, 0.6903], ["O", 0.8333, 0.3047, 0.6561], ["O", 0.5766, 0.8132, 0.5506], ["N", 0.8588, 0.8393, 0.8631], ["Al", 0.3191, 0.834, 0.6246], ["O", 0.6493, 0.3353, 0.9118], ["O", 0.3034, 0.5088, 0.8866], ["Zr", 0.3526, 0.6585, 0.865], ["O", 0.2282, 0.435, 0.9576], ["O", 0.2261, 0.759, 0.6586], ["Al", 0.1609, 0.3123, 0.9454], ["Al", 0.0663, 0.0769, 0.8661], ["O", 0.6768, 0.7288, 0.8186], ["Zr", 0.4188, 0.0807, 0.5716], ["O", 0.4609, 0.3585, 0.8612]]}, "definitions": "The barrier for holes is the channel's valence edge less the insulator's, and that for electrons is the insulator's conduction edge less the channel's. By our own rule, the glass's valence edge passes over one filled level for every 20 anions, which in oxides usually puts it 0.2 to 0.7 eV under the highest, and with nitrogen can put it further. Its conduction edge passes over up to as many empty levels that are spread over fewer than ten atoms.", "run_times": ["r²SCAN and HSE06 on the channel's crystal in our DFT code (8 atoms): 52 s on 16 vCPUs (AMD EPYC).", "melt, quench and vibrations of the glass with PET-MAD, 6 runs (118 atoms): 1,166 to 4,016 s each on 4 vCPUs (AMD EPYC, Intel Xeon).", "r²SCAN relaxation of the glass in our DFT code, 6 runs (118 atoms): 136 to 766 s each on 16 vCPUs (AMD EPYC, Intel Xeon).", "levels of the glass in our DFT code, once with HSE06 and twice with dielectric-dependent PBE0, 6 runs (118 atoms): 195 to 764 s each on 16 vCPUs (AMD EPYC, Intel Xeon).", "melt and quench of the insulator on the channel with PET-MAD, 10 runs (270 atoms): 1,027 to 1,771 s each on 16 vCPUs (AMD EPYC).", "r²SCAN relaxation of the stack in our DFT code, 10 runs (270 atoms): 375 to 849 s each on 16 vCPUs (AMD EPYC, Intel Xeon)."]}